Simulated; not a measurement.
{"formula": "Cs2NaLi3Sb2", "space_group": "Pm", "property": "refractive index and optical absorption", "method": {"name": "r²SCAN+rVV10 by independent particles, moved to HSE06's gap, without excitons, local fields, phonons or spin–orbit coupling", "program": "dft", "known_error": "In our tests on 54 crystals with direct gaps over 1.2 eV, it missed the refractive index measured below the gap by 3% on average, while Abbe numbers were about a quarter too high, and absorption near the edge was often only half the measured."}, "notes": ["If p, d or f levels of Sb form a band edge, spin–orbit coupling mixes them, which can brighten a weak or forbidden transition, though not one that parity forbids, and can shrink the spread between polarisations.", "The onsets share the error of HSE06's gap. In our tests on 150 semiconductors to which it gave 1 to 4 eV, HSE06 missed the measured gap by 0.3 eV on average, and was up to about 1 eV too narrow in ionic ones.", "The remaining notes are on the crystal's structure and ground state.", "Without spin–orbit coupling, a narrow gap in r²SCAN+rVV10 of a compound of Sb, Te, Hg or Tl can be too wide as well as too narrow."], "caution": "Some of these results are doubtful; see the notes after them.", "structure": {"cell": {"a": 7.012, "b": 4.934, "c": 7.615, "beta": 91.82}, "sites": [["Cs", "1a", 0, 0, 0], ["Cs", "1b", 0.2099, 0.5, 0.471], ["Na", "1a", 0.4839, 0, 0.7836], ["Li", "1a", 0.5389, 0, 0.1821], ["Li", "1b", 0.6938, 0.5, 0.3153], ["Li", "1b", 0.7073, 0.5, 0.6893], ["Sb", "1a", 0.77, 0, 0.493], ["Sb", "1b", 0.4734, 0.5, 0.0065]], "relaxed_in": "r²SCAN+rVV10", "starting_structure": "a calculated one from the Open Quantum Materials Database"}, "values": {"refractive_index_at_long_wavelengths": 2.5, "electronic_permittivity": 6.25, "refractive_index_at_589_nm": 3.13, "refractive_index_at_589_nm_by_polarisation": {"along b": 2.93, "nearly perpendicular to the ab plane": 3.09, "at 3° from a": 3.38}, "birefringence_at_long_wavelengths": 0.061, "birefringence_at_589_nm": 0.452, "abbe_number": null, "onset_of_direct_absorption_at_1_per_μm_eV": 1.79, "onset_above_band_gap_eV": 0.47, "onset_of_direct_absorption_at_10_per_μm_eV": 2.33, "direct_absorption_at_589_nm_per_μm": 5.4, "efficiency_of_an_ideal_solar_cell_0.5_μm_thick_by_direct_absorption_percent": 22.3}, "ground_state": {"method": "r²SCAN+rVV10", "program": "dft", "energy_above_hull_meV_per_atom": 22, "magnetic_order": "none"}, "notes_on_the_results": {"notes": ["Every transition is moved up by 0.21 eV, which makes the least direct gap 1.32 eV, as in HSE06. That is also its band gap.", "The transition across r²SCAN+rVV10's least direct gap, at Γ, is weak: its Kane energy 2|p|²/m is 0.63 eV, as a mean over polarisations. The first transition at that point whose mean Kane energy is 1 eV or more lies 0.45 eV higher.", "Direct absorption that is under 1 per μm, but can still matter in a thick piece, begins at the least direct gap of 1.32 eV.", "Some polarisation reaches 1 per μm at 1.44 eV, and at 2.09 eV all of them do, a spread of 0.64 eV. The first polarisation lies along b and the last along b, 0° apart. In between, the strongest absorption falls back to 1.0 per μm, at 1.77 eV.", "Up to 8 eV, the mean ε₂, smoothed by 0.1 eV, has peaks of 9.8 at 3.5 eV and 9.2 at 4.4 eV.", "Light of 589 nm lies above the direct gap, so the index there is the real part of a complex one, which we haven't tested and which can change fast with the wavelength. The mean index rises by 0.2684 from 656 to 486 nm, for an Abbe number of 8.0, which doesn't count, since the crystal absorbs at or near those wavelengths.", "Sunlight (AM1.5G) offers 35.5 mA/cm² above the band gap of 1.32 eV, of which a film 500 nm thick on a mirror, with no reflection at its front, absorbs 23.9. With only the radiative loss of a perfect absorber with that gap, a film's efficiency would be 22.3%.", "Spin–orbit coupling, which is left out, narrows the least direct gap by 0.07 eV, and may move the onsets by as much."]}, "run_times": {"this_property": ["HSE06 single point (8 atoms, 64 k-points): 35 s on 16 vCPUs (Intel Xeon).", "r²SCAN+rVV10 single point with independent-particle optics (8 atoms, 72 k-points, 36-point k-mesh for the optics, 79 bands, k·p interpolation between the k-points): 87 s on 4 vCPUs (Intel Xeon).", "r²SCAN+rVV10 single point with independent-particle optics (8 atoms, 72 k-points, 1 k-point for the optics, 14 empty bands): 58 s on 4 vCPUs (Intel Xeon).", "Together these used 19 vCPU-minutes."]}}